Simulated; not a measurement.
{"formula": "SrSc2Se4", "space_group": "Pnma", "property": "Bader charges", "method": {"name": "r²SCAN+rVV10, with Bader's analysis of the density", "program": "our DFT code", "known_error": "In our tests on over 100 crystals, our DFT code's and VASP's mean charges of an element differed by 0.01 e in the median, and by about 0.3 e at most, in perchlorates, where our DFT code's match a calculation with all the electrons."}, "notes": ["Sites are numbered by element in the order of the structure's list, and are given only where an element's atoms differ by 0.05 e or more.", "A Bader charge is not an oxidation state: in a salt it's usually smaller, and in an alloy it also counts how the atoms share the space.", "Our own script averages the atoms' charges, and gives any maximum of the density on a bond between two like atoms of a non-metal or metalloid to those atoms.", "The remaining notes are on the crystal's structure and ground state.", "The gap in r²SCAN+rVV10 is typically 20 to 30% too narrow, by our tests."], "values": {"mean_charges_e": {"Sr": 1.51, "Sc": 1.82, "Se": -1.29}, "charges_of_unlike_sites_e": {"Se1": -1.27, "Se2": -1.32, "Se3": -1.29, "Se4": -1.27}, "mean_basin_volumes_Å3": {"Sr": 18.8, "Sc": 10.8, "Se": 32.7}}, "structure": {"cell": {"a": 12.181, "b": 3.941, "c": 14.275}, "sites": [["Sr", "4c", 0.238, 0.25, 0.1691], ["Sc", "4c", 0.0574, 0.25, 0.3901], ["Sc", "4c", 0.0819, 0.25, 0.9031], ["Se", "4c", 0.0899, 0.25, 0.5747], ["Se", "4c", 0.2969, 0.25, 0.8406], ["Se", "4c", 0.3759, 0.25, 0.5287], ["Se", "4c", 0.4709, 0.25, 0.2846]], "relaxed_in": "r²SCAN+rVV10", "starting_structure": "a calculated one from the Alexandria database"}, "ground_state": {"method": "r²SCAN+rVV10", "program": "our DFT code", "energy_above_hull_meV_per_atom": 0, "magnetic_order": "none"}, "run_times": {"this_property": ["Our DFT code, r²SCAN+rVV10 single point with Bader charges (28 atoms, 56 k-points): 30 s on 16 vCPUs (AMD EPYC)."]}}